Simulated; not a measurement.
{"formula": "MnC10O2N8H8", "space_group": "P-1", "property": "effective masses", "method": {"name": "r²SCAN+rVV10 without spin–orbit coupling or phonons, as the bare bands' conductivity masses, averaged over each edge's carriers at 300 K", "program": "The DFT code and BoltzTraP2 26.3.1", "known_error": "We have no test on magnets or on bands as narrow as its holes', whose masses depend strongly on the functional, and whose real carriers often hop as small polarons."}, "notes": ["A carrier's mass is the harmonic mean over directions.", "The distance to the next band is the least at one k-point, among the states within 0.1 eV of the edge.", "The moments are held in their order, which a real crystal may have lost at 300 K. Another order, even of nearly the same energy, can halve or double a heavy mass.", "Values are capped at 50 mₑ. A heavier mass is only rough, and the interpolation's noise can make it far too light.", "The remaining notes are on the crystal's structure and ground state.", "Without a U, the gap in r²SCAN+rVV10 of a compound with moments on an open d shell can be several times too narrow.", "r²SCAN+rVV10 can choose the wrong magnetic order, or give one to a crystal that really has none."], "caution": "Some of these results are doubtful; see the notes after them.", "values": {"electron_mass_mₑ": 2.7, "electron_masses_by_direction_mₑ": {"at 3° from [01−1]": 1.1, "at 6° from the normal to the bc plane": 4.9, "at 9° from [011]": 36}, "electron_mass_within_layers_mₑ": 2.2, "electron_density_of_states_mass_mₑ": 5.0, "effective_density_of_conduction_states_at_300_K_per_cm3": 2.8e+20, "distance_to_the_next_conduction_band_of_its_spin_eV": 0.07, "hole_mass_mₑ": 12, "hole_masses_by_direction_mₑ": {"at 6° from [01−1]": 5.1, "along [011]": 18, "normal to the bc plane": "over 50"}, "hole_mass_within_layers_mₑ": 8.0, "hole_density_of_states_mass_mₑ": 10, "effective_density_of_valence_states_at_300_K_per_cm3": 8.5e+20, "distance_to_the_next_valence_band_of_its_spin_eV": 0.0}, "structure": {"cell": {"a": 6.227, "b": 7.045, "c": 7.578, "alpha": 70.08, "beta": 81.09, "gamma": 89.63}, "sites": [["Mn", "1a", 0, 0, 0], ["C", "2i", 0.136, 0.488, 0.3414], ["C", "2i", 0.1798, 0.3936, 0.522], ["C", "2i", 0.2569, 0.8792, 0.6408], ["C", "2i", 0.2786, 0.4841, 0.1678], ["C", "2i", 0.289, 0.915, 0.3266], ["O", "2i", 0.0968, 0.3122, 0.846], ["N", "2i", 0.0483, 0.4049, 0.6781], ["N", "2i", 0.1979, 0.9095, 0.7824], ["N", "2i", 0.2563, 0.977, 0.1695], ["N", "2i", 0.3382, 0.8319, 0.4947], ["H", "2i", 0.1881, 0.4283, 0.0813], ["H", "2i", 0.4136, 0.3879, 0.2064], ["H", "2i", 0.3234, 0.3082, 0.5487], ["H", "2i", 0.342, 0.6373, 0.081]], "relaxed_in": "r²SCAN+rVV10", "starting_structure": "a measured one from the Crystallography Open Database"}, "ground_state": {"method": "r²SCAN+rVV10", "program": "dft", "energy_above_hull_meV_per_atom": 371, "magnetic_order": "antiferromagnetic"}, "notes_on_the_results": {"notes": ["Holes: 5.13 mₑ at 6° from [01−1], 17.6 along [011] and 710 normal to the bc plane, with a harmonic mean of 11.9. Within the layers the mass runs from 5.13 mₑ at 6° from [01−1] to 17.6 along [011], with a harmonic mean of 7.95. Their density-of-states mass, with all bands and valleys, is 10.5 mₑ. At the edge's own wavevector, the next band of its spin lies 0.06 eV lower. Among the states within 0.1 eV of the edge, that vertical distance falls to zero.", "The gap of these bands, 1.50 eV, is well under HSE06's, 2.58, so their edges may be other states than the real ones, or have other shapes.", "The magnetic cell is twice as large as the crystal's primitive cell. That folds the bands, so the next band can be the same one, brought from another wavevector.", "The remaining notes are on the crystal's structure and ground state.", "Its volume ends 7% smaller than in the measured structure from which it began. The calculation leaves out thermal and zero-point expansion."]}, "run_times": {"this_property": ["r²SCAN+rVV10 single point with band energies, 6 runs (58 atoms, 72 k-points, spin-polarised): from 28 s (bands at 1 k-point) to 2.5 min (bands at 320 k-points) on 16 vCPUs (AMD EPYC), summing to 10 min.", "BoltzTraP2, band interpolation and Boltzmann transport (58 atoms, 8 bands, 580 irreducible k-points): 9 s on 4 vCPUs (AMD EPYC).", "Together these used 2.8 vCPU-hours."]}}